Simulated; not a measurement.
{"material": "amorphous Ge₂₂Sb₂₀Te₃₃Se₂₅", "family": "infrared chalcogenide glasses", "design": {"base": "Te", "second": "Se", "second_percent": 25, "third": "Sb", "third_percent": 20, "fourth": "Ge", "fourth_percent": 22}, "nominal_atomic_percent": {"Ge": 22.0, "Sb": 20.0, "Se": 25.0, "Te": 33.0}, "method": "One cell of this glass, which learned potentials quenched from the melt and DFT then relaxed. One cell's values scatter about the glass's. The melts were cooled under a load, which was chosen to bring six trial glasses near their measured densities. So fast a quench leaves more disorder than a real glass has, and the composition may really crystallise or unmix. VASP then calculated the cells in r²SCAN+rVV10 at one k-point, without spin. A cell counts as relaxed if no force is over 0.15 eV/Å. A learned potential proposes how the ions follow a strain or a field, and directions in which it slides are pinned. That can leave one cell's modulus a fifth too high. The moduli are Voigt's averages, an upper bound. Neighbours are counted within 0.4 Å of the sum of their covalent radii but not across four-membered rings, and their means are over the atoms. The mean bond length averages each kind of bond's median. The formation energy is from the elements' crystals and molecules, whose runs had their own cutoff and k-meshes, with no correction. The electrons' responses are plain r²SCAN's. The spectrum is of independent electrons on a finer mesh, with the empty bands raised by HSE06's shift. Tauc's line is fitted where α is 100,000 to 400,000 per cm. The index is at 1550 nm, from that spectrum alone. The index leaves out the defects' absorption, below the Tauc gap or under 0.25 eV in r²SCAN. A nearly gapless cell's index can be a fifth from the others'.", "check_against_measurements": {"summary": "Against measurements on chalcogenide films and glasses, this method's mean error, and its root-mean-square error in a change, were: density 3% low and 4% (32 cases, and 1 with no value); Young's modulus 14% low and 20% (32 cases); index 7% high and 11% (18 cases); dielectric constant κ 4% high and 24% (8 cases, and 2 with no value); Tauc gap 22% low and 29% (27 cases). Over amorphous materials of all sorts, they were 1% high and 2% for 50 bond lengths, and 1% high and 13% for 53 coordination numbers. Between like materials the Tauc gap did no better than predicting no change. There were too few cases to judge dielectric constant κ. No formation energy or thermal conductivity was compared.", "properties": {"density": {"bar": "met", "least_change_taken_as_resolved": "10%"}, "Young's modulus": {"bar": "missed, with an error in a change of 20%, against a bar of 13% and 44% for predicting no change", "least_change_taken_as_resolved": "22%"}, "refractive index": {"bar": "missed, with an error in a change of 11%, against a bar of 3.5% and 22% for predicting no change", "least_change_taken_as_resolved": "13%"}, "mean bond length": {"bar": "missed, with an error in a change of 2.7% among films, against a bar of 2% and 22% for predicting no change", "least_change_taken_as_resolved": "4%"}, "mean coordination number": {"bar": "missed, with an error in a change of 13% (15% among films), against a bar of 10% and 69% for predicting no change", "least_change_taken_as_resolved": "17%"}}, "failed": {"Tauc gap, between like materials": "an error in a change of 29%, against a bar of 9% and 24% for predicting no change"}}, "atoms_in_the_cell": {"Ge": 22, "Sb": 20, "Se": 25, "Te": 33}, "density_g_per_cm3": 5.293, "youngs_modulus_gpa": 18.612, "mean_coordination": 2.68, "mean_bond_length_angstrom": 2.707, "formation_energy_ev_per_atom": -0.054, "bulk_modulus_gpa": 16.206, "shear_modulus_gpa": 7.112, "failures": [], "structure_from_the_learned_potential": {"cubic_cell_side_angstrom": 14.624, "positions_angstrom": {"Ge": [[13.977, 8.856, 1.509], [6.782, 13.801, 11.046], [3.422, 10.376, 0.943], [5.061, 9.449, 4.352], [10.009, 4.539, 4.769], [4.177, 4.996, 0.444], [13.09, 0.656, 9.235], [2.695, 1.706, 5.036], [0.22, 1.298, 2.063], [3.754, 0.942, 13.407], [12.067, 11.517, 2.907], [8.796, 11.35, 9.838], [7.178, 4.554, 7.948], [2.796, 9.017, 8.829], [14.553, 6.705, 8.363], [6.03, 12.748, 14.143], [12.156, 12.218, 10.766], [2.156, 12.507, 12.43], [11.198, 1.255, 1.534], [14.086, 1.673, 5.473], [8.21, 12.082, 2.638], [6.849, 7.832, 1.593]], "Sb": [[1.745, 6.445, 11.457], [9.893, 5.98, 12.841], [12.892, 3.812, 10.607], [3.332, 5.184, 7.844], [12.706, 7.113, 4.631], [1.113, 9.984, 5.279], [13.936, 3.802, 2.426], [8.036, 3.449, 1.195], [12.937, 12.257, 6.606], [10.893, 6.759, 8.448], [4.168, 11.989, 6.694], [5.208, 11.896, 9.798], [4.987, 0.851, 8.099], [5.268, 4.661, 4.139], [7.735, 0.64, 9.019], [0.695, 3.396, 13.246], [9.502, 8.551, 0.699], [14.585, 10.395, 13.133], [5.233, 8.473, 12.89], [11.837, 1.053, 12.508]], "Se": [[10.486, 2.978, 11.44], [5.953, 9.928, 0.385], [0.92, 4.878, 0.746], [11.883, 8.969, 2.736], [3.58, 10.707, 11.407], [5.163, 9.582, 6.762], [12.867, 14.586, 2.648], [13.547, 8.043, 13.994], [10.717, 6.188, 0.685], [3.485, 12.795, 14.579], [12.168, 3.172, 0.521], [12.391, 11.922, 13.095], [2.22, 0.43, 3.052], [11.008, 10.457, 9.615], [9.385, 13.344, 4.321], [1.947, 7.343, 6.951], [10.976, 14.316, 10.346], [0.166, 11.083, 1.062], [1.059, 4.65, 9.508], [1.824, 11.331, 7.574], [0.619, 8.525, 10.159], [9.318, 8.553, 12.758], [14.455, 12.189, 4.467], [6.284, 0.506, 12.981], [8.61, 12.482, 11.918]], "Te": [[14.379, 12.921, 9.705], [10.582, 11.227, 5.271], [2.125, 4.232, 4.64], [3.488, 11.445, 3.726], [8.277, 12.825, 7.751], [5.833, 6.313, 6.543], [8.445, 6.056, 9.702], [2.912, 0.057, 11.005], [1.426, 0.934, 7.166], [11.643, 3.997, 7.997], [9.246, 1.774, 3.186], [0.639, 0.729, 14.166], [8.488, 2.972, 6.386], [5.327, 2.697, 1.571], [6.356, 13.698, 2.02], [5.315, 1.604, 5.351], [7.989, 5.484, 3.177], [9.932, 11.528, 0.766], [7.618, 9.758, 3.798], [3.471, 3.718, 12.684], [2.652, 8.091, 13.942], [12.371, 6.476, 11.418], [5.417, 3.289, 9.497], [6.454, 5.975, 13.914], [0.751, 7.507, 3.18], [9.803, 7.112, 5.828], [4.276, 6.739, 10.171], [11.988, 0.417, 6.715], [13.894, 4.39, 6.313], [6.905, 9.595, 9.851], [13.214, 9.046, 6.646], [4.34, 7.245, 2.95], [9.782, 0.276, 14.224]]}}, "structure_relaxed_by_dft": {"cubic_cell_side_angstrom": 14.744, "positions_angstrom": {"Ge": [[14.128, 8.866, 1.689], [6.88, 13.983, 11.161], [3.711, 10.348, 0.935], [4.618, 9.209, 4.753], [9.964, 4.545, 4.871], [4.402, 4.961, 14.673], [13.281, 0.649, 9.369], [2.64, 1.593, 5.08], [0.268, 1.266, 2.051], [3.689, 0.815, 13.424], [11.873, 11.812, 2.813], [8.992, 11.513, 10.203], [7.432, 4.817, 7.902], [2.996, 9.068, 8.74], [0.0, 6.862, 8.345], [6.013, 12.859, 14.198], [12.35, 12.381, 11.066], [2.175, 12.268, 12.422], [11.44, 1.526, 1.478], [14.11, 1.72, 5.572], [7.782, 11.998, 2.75], [6.74, 7.838, 1.41]], "Sb": [[1.849, 6.444, 11.374], [10.204, 6.073, 12.902], [12.988, 3.917, 10.59], [3.484, 5.307, 7.733], [12.683, 7.308, 4.797], [0.862, 10.351, 5.315], [14.424, 3.858, 2.431], [8.262, 3.86, 1.062], [12.581, 12.415, 6.839], [10.944, 7.035, 8.676], [4.0, 12.286, 6.65], [5.411, 12.039, 9.861], [5.009, 0.825, 8.155], [5.302, 4.74, 3.942], [7.796, 0.717, 9.063], [0.781, 3.278, 13.37], [9.606, 8.297, 1.097], [14.734, 10.232, 13.321], [5.332, 8.554, 12.739], [12.094, 1.35, 12.704]], "Se": [[10.609, 3.082, 11.433], [6.178, 9.944, 0.094], [1.49, 4.601, 0.745], [12.034, 9.236, 2.867], [3.746, 10.641, 11.333], [5.386, 10.159, 6.977], [12.945, 0.16, 2.746], [13.665, 7.925, 14.368], [10.805, 6.038, 1.117], [3.447, 12.669, 14.552], [12.529, 3.298, 0.332], [12.704, 12.046, 13.362], [2.163, 0.287, 3.105], [11.158, 10.55, 10.049], [8.729, 13.26, 4.563], [2.023, 7.448, 6.884], [11.216, 14.479, 10.622], [0.386, 10.966, 1.104], [1.053, 4.778, 9.494], [1.768, 11.227, 7.65], [0.81, 8.582, 10.18], [9.8, 8.624, 13.295], [14.331, 12.645, 4.943], [6.272, 0.483, 13.139], [8.746, 12.802, 12.174]], "Te": [[14.421, 12.897, 9.628], [10.368, 11.375, 5.097], [1.957, 4.089, 4.522], [3.386, 11.6, 3.938], [8.474, 12.886, 8.049], [5.744, 6.488, 6.323], [8.767, 6.279, 10.27], [2.947, 14.444, 11.062], [1.383, 0.979, 7.265], [11.662, 4.278, 8.038], [9.454, 2.078, 3.045], [0.59, 0.565, 14.286], [8.353, 2.922, 6.271], [5.565, 2.875, 1.306], [6.115, 13.769, 1.989], [5.244, 1.426, 5.384], [7.975, 5.654, 3.276], [9.731, 11.654, 1.075], [7.132, 9.568, 3.673], [3.415, 3.358, 12.35], [2.744, 8.363, 14.034], [12.731, 6.554, 11.557], [5.559, 3.342, 9.318], [6.695, 5.983, 13.564], [0.601, 7.42, 3.437], [9.681, 7.214, 6.141], [4.412, 6.689, 10.101], [11.989, 0.592, 6.912], [13.974, 4.516, 6.315], [7.144, 9.722, 10.173], [13.222, 9.256, 6.821], [4.291, 6.844, 2.294], [10.155, 0.283, 14.364]]}}, "run_times": ["melt and quench on a learned NEP in LAMMPS, and an anneal on PET-MAD-S 1.6, 6 runs (100 atoms): 1,140 to 1,193 s each on 4 vCPUs (AMD EPYC).", "r²SCAN+rVV10 relaxation in VASP, 6 runs (100 atoms): 392 to 7,864 s each on 16 vCPUs (AMD EPYC, Intel Xeon).", "r²SCAN response to a field in VASP, 2 runs (100 atoms): 3,398 to 4,295 s each on 16 vCPUs (AMD EPYC, Intel Xeon).", "r²SCAN+rVV10 force constants in VASP, 2 runs (100 atoms): 612 to 629 s each on 16 vCPUs (AMD EPYC).", "r²SCAN+rVV10 elastic constants in VASP, 6 runs (100 atoms): 1,032 to 2,612 s each on 16 vCPUs (AMD EPYC).", "HSE06 levels in VASP, 4 runs (100 atoms): 156 to 220 s each on 16 vCPUs (AMD EPYC, Intel Xeon).", "r²SCAN optical spectrum in VASP, 4 runs (100 atoms): 318 to 573 s each on 16 vCPUs (AMD EPYC, Intel Xeon).", "r²SCAN response to a field in VASP, with no result, 2 runs: 8,304 to 9,711 s each on 16 vCPUs (AMD EPYC)."]}